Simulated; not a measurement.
{"formula": "NiCu3Zn2", "space_group": "C2/m", "property": "relaxed structure and formation energy", "method": {"name": "r²SCAN", "program": "dft", "known_error": "On alloys and other crystals with few anions or none in our tests, it missed measured formation enthalpies by 0.05 eV per atom and volumes by 1.5% on average. Its competing phases and elements may have used any of our builds. Put on one zero, their energies agreed within 0.13 meV per atom in nine of ten, but about one magnetic run in fifty ended in another state."}, "notes": ["A learned potential took the relaxation's first steps, and DFT finished it. No distortion of lower symmetry was looked for, except any that an order of spins or orbitals brings, so the crystal may be unstable against one.", "The hull is built from a list of measured and predicted phases of these elements, in the same method. Most of those were relaxed by a learned potential and then loosely by DFT, which in a few left the potential's cell as it was.", "In our tests the cohesive energies of 22 transition metals missed by 0.4 eV per atom on average, and a compound carries its elements' errors in proportion.", "The states at the Fermi level are averaged over about 0.1 eV.", "A label such as Cu1 counts that element's sites, in the structure's order.", "The formation energy is relative to ferromagnetic fcc Ni, fcc Cu and hcp Zn.", "Our list of phases has no other structure of this formula, so none was compared."], "values": {"formation_energy_eV_per_atom": -0.096, "energy_above_hull_meV_per_atom": 39, "cohesive_energy_eV_per_atom": 3.31, "band_gap_eV": 0.0, "states_at_fermi_level_per_eV_per_atom": 0.28, "unenhanced_sommerfeld_coefficient_mJ_per_K2_per_mol_of_atoms": 0.65, "density_g_per_cm3": 8.88, "volume_Å3_per_atom": 11.84, "magnetic_order": "none", "dimensions_of_bonding": 3, "is_polar": false, "nearest_neighbours_Å": {"Cu–Zn": 2.51, "Cu–Cu": 2.52, "Ni–Zn": 2.52}, "neighbours": {"Ni": "7 Zn at 2.52 to 2.60 Å, 4 Cu (1 at 2.57 and 3 at 2.58 Å) and 1 Ni at 2.58 Å [cuboctahedron]", "Cu1": "8 Cu (3 at 2.52, 2 at 2.55 and 3 at 2.58 Å), 3 Zn (2 at 2.54 and 1 at 2.57 Å) and 1 Ni at 2.58 Å [cuboctahedron]", "Cu2": "2 Zn at 2.51 Å, 8 Cu at 2.52 to 2.55 Å and 2 Ni at 2.58 Å [cuboctahedron]", "Cu3": "8 Cu at 2.52 to 2.58 Å, 3 Zn (2 at 2.55 and 1 at 2.63 Å) and 1 Ni at 2.57 Å [cuboctahedron]", "Zn1": "4 Cu (1 at 2.51, 2 at 2.55 and 1 at 2.57 Å), 3 Ni (2 at 2.52 and 1 at 2.60 Å) and 5 Zn (4 at 2.63 and 1 at 2.65 Å) [cuboctahedron]", "Zn2": "4 Cu (1 at 2.51, 2 at 2.54 and 1 at 2.63 Å), 4 Zn (1 at 2.52, 2 at 2.63 and 1 at 2.65 Å) and 4 Ni (2 at 2.53 and 2 at 2.57 Å) [cuboctahedron]"}, "lowest_mixture_of_other_formulas": [{"formula": "Cu3Zn", "space_group": "Pm-3m", "share_of_atoms": 0.667, "formation_energy_eV_per_atom": -0.076, "structure_is_by_analogy": true}, {"formula": "NiZn", "space_group": "P4/mmm", "share_of_atoms": 0.333, "formation_energy_eV_per_atom": -0.254, "structure_is_from": "the Materials Project"}], "energy_above_that_mixture_meV_per_atom": 39}, "structure": {"cell": {"a": 10.871, "b": 3.607, "c": 8.104, "beta": 116.58}, "sites": [["Ni", "4i", 0.1265, 0, 0.1233], ["Cu", "4i", 0.0439, 0, 0.376], ["Cu", "4i", 0.29, 0, 0.6225], ["Cu", "4i", 0.3752, 0, 0.3802], ["Zn", "4i", 0.2087, 0, 0.8678], ["Zn", "4i", 0.4658, 0, 0.1293]], "relaxed_in": "r²SCAN", "before_relaxation": {"source": "a calculated one from the Alexandria database", "space_group": "C2/m", "cell": {"a": 10.995, "b": 3.665, "c": 8.257, "beta": 116.73}, "sites": [["Ni", "4i", 0.1266, 0, 0.1234], ["Cu", "4i", 0.044, 0, 0.3762], ["Cu", "4i", 0.2898, 0, 0.6225], ["Cu", "4i", 0.3753, 0, 0.3804], ["Zn", "4i", 0.2086, 0, 0.8676], ["Zn", "4i", 0.466, 0, 0.1291]]}}, "notes_on_the_results": {"notes": ["No lower state came from starting with parallel or opposed spins."]}, "run_times": {"relaxation_and_ground_state": ["The learned potential PET-OMat, first guess at the structure, which DFT may not use (12 atoms): 9 s on 4 vCPUs (Intel Xeon).", "r²SCAN single point, 3 runs (12 atoms): from 20 s (240 k-points, light settings) to 32 s (81 k-points, spin-polarised) on 4 vCPUs (Intel Xeon), summing to 77 s.", "r²SCAN single point, 9 runs: from 9 s (12 atoms, 240 k-points, spin-polarised, light settings) to 65 s (24 atoms, 120 k-points, spin-polarised, light settings) on 16 vCPUs, summing to 3.4 min.", "r²SCAN relaxation, 2 runs (12 atoms): 14 s (288 k-points, 6 steps) and 33 s (735 k-points, 5 steps) on 16 vCPUs.", "r²SCAN single point with band energies (12 atoms, 300 k-points, bands at 424 k-points): 21 s on 16 vCPUs (AMD EPYC).", "Together these used 77 vCPU-minutes."]}}